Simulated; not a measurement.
{"formula": "Ti2NbIr", "space_group": "Ama2", "property": "Mössbauer parameters", "of": {"nucleus": "193Ir"}, "method": {"name": "r²SCAN", "program": "dft", "known_error": "These runs use the DFT code's usual PAW data, as the ground state did."}, "notes": ["The hyperfine field rests on the calculated magnetic order, leaves out its orbital and dipolar parts, which can be as large, and isn't given as a value. It has hardly been tested at this nucleus, and may be several times off.", "Spin–orbit coupling is left out, which can move the gradients at and beside Ir. In our tests it moved some heavy elements' by next to nothing, and Bi's in Bi₂Se₃ by over half.", "The gradients are those of the magnetic state, whose order, uneven filling of the orbitals or slight distortion can give a site a gradient or an asymmetry that the structure's symmetry forbids.", "Where the asymmetry is near 1, the signs and Vzz's axis say little."], "caution": "The crystal's structure or ground state is in some doubt; see the notes after the results.", "values": {"sites": {"Ir": {"isomer_shift_mm_per_s": 1.94, "quadrupole_splitting_mm_per_s": 0.51, "Vzz_1e21_V_per_m2": 2.92, "asymmetry": 0.93, "Vzz_axis": "at 55° to its shortest bond (to Nb)", "contact_hyperfine_field_T": null}}}, "structure": {"cell": {"a": 5.097, "b": 7.109, "c": 7.092}, "sites": [["Ti", "4a", 0, 0, 0], ["Ti", "4b", 0.25, 0.1233, 0.3705], ["Nb", "4b", 0.25, 0.3725, 0.1201], ["Ir", "4b", 0.25, 0.2479, 0.7466]], "relaxed_in": "r²SCAN", "starting_structure": "a calculated one from the Open Quantum Materials Database"}, "ground_state": {"method": "r²SCAN", "program": "dft", "energy_above_hull_meV_per_atom": 0, "magnetic_order": "antiferromagnetic", "kind_of_order_is_decided_in_this_method": false}, "notes_on_the_results": {"notes": ["The parameters are for atoms at rest. Velocities are for the γ ray of 73 keV. The splitting has the sign of eQVzz, for the ground level's tabulated quadrupole moment Q of +751 mb (Stone, IAEA, INDC(NDS)-0833, 2021).", "At Ir the calculation gives a contact hyperfine field of size 0.5 T.", "By Löwdin's projections in the DFT code, Ir's d orbitals hold 7.90 electrons, and dxy + dx²−y² − (dxz + dyz)/2 − dz² is −0.02, with z along the axis of Vzz. These counts move charge from anions to cations, so they compare only between sites with like neighbours, and to about 0.03 electron. A positive imbalance makes Vzz more positive, but uneven p orbitals, which aren't counted, often outweigh it.", "The isomer shift is against Ir metal, from the density at the nucleus by a straight line that is fitted to the measured shifts of 7 sites. So few sites make the known error itself unsure, and five of them are complex ions, which we calculated in salts of our own choice.", "The remaining notes are on the crystal's structure and ground state.", "Learned potentials relaxed some other structures of this formula and put them higher, and DFT didn't calculate them, so one may still be lower.", "The magnetic order is undecided, since the lowest states are too close to rank with confidence. DFT often gives a metal weak moments that the real one lacks, so this one's may not be real."]}, "run_times": {"this_property": ["r²SCAN single point with electric field gradients (16 atoms, 756 k-points, spin-polarised): 76 s on 16 vCPUs (Intel Xeon).", "r²SCAN single point with electric field gradients on a coarser k-mesh as a check (16 atoms, 350 k-points, spin-polarised): 1.7 min on 16 vCPUs (Intel Xeon).", "r²SCAN single point (16 atoms, 350 k-points, spin-polarised): 70 s on 16 vCPUs (AMD EPYC).", "Together these used 66 vCPU-minutes."]}}